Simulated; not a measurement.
{"stack_from_the_bottom_up": "W(110) | CoSi(001)", "subject": "The electrical resistance and the adhesion of a clean, sharp join of two conductors, as at the floor of a via in a chip's wiring.", "series": ["Sharp joins with W(110) (what changes is the other conductor, and with it the match of the lattices)", "Sharp joins with CoSi(001) (what changes is the other conductor, and with it the match of the lattices)"], "method": {"structure": "Plane-wave PAW r²SCAN in our DFT code, at 0 K, with a smooth cutoff centred on 510 eV and no spin–orbit coupling. The slab has 100 atoms and 57 Å², with vacuum beyond it and a dipole correction. Its crystals share one plane lattice, at which each bulk was relaxed along the normal. Each lead's outer planes keep that bulk's spacing, and the upper ones move as one block. The rest was relaxed with 16 k-points in the plane and 0.2 eV of Gaussian smearing, with spin. The candidate forms were ranked without spin, and only the lowest few were tried with it.", "search": "The learned potentials PET-MAD-XS and PET-MAD proposed forms, in 360 relaxations and short anneals. Those varied each crystal's translation and twin, and the number of each lead's atoms at its face (by whole formula units), which come from or go to its bulk. 2 of 2 independent searches ended within 0.01 J/m² of PET-MAD's lowest. r²SCAN relaxed 3 forms, and the lowest that kept both leads' crystals whole is given. The faces, their terminations and orientation, and the repeat were chosen, and not searched. The interfaces were kept sharp, so mixing and reaction weren't tried.", "resistance": "Landauer transmission at zero bias between two semi-infinite perfect crystals, from plane-wave PAW DFT in our DFT code, in r²SCAN, PBEsol and LDA, all on one structure. The junction's potential comes from a slab of 206 atoms, with about 15 Å or more of each crystal, k-points that span 57 Å or more, Fermi–Dirac occupations at 300 K and no search for lower electronic states. Each crystal's potential comes from a bulk run of its own. The plane waves fade out smoothly around 510 eV in r²SCAN, 390 eV in PBEsol and 510 eV in LDA. The conductance per area, G, is averaged over the electrons' energies at 300 K, with the atoms at rest, and is summed over 82 inequivalent k-points in r²SCAN, on a fixed mesh of 16×10. With G₁ and G₂ the perfect crystals' ballistic conductances, the specific resistance is 1/G − (1/G₁ + 1/G₂)/2, a formula that takes the arriving electrons' directions to be randomised. G is both spins' sum, as if they mixed freely in the crystals. 1 fΩ m² is 10⁻¹⁵ Ω m².", "adhesion": "The work of adhesion parts two materials. A bare lead is left with a perfect, pure face, for which any atoms come from or go to its bulk. Each half keeps the stack's plane lattice, and was shaken and relaxed by r²SCAN, with no search for reconstructions. The energies are single points with 32 k-points and 0.15 eV of smearing, extrapolated to none, each with a search for lower electronic states, which tries other magnetic orders in r²SCAN only. PBEsol and RPBE use r²SCAN's structures, scaled evenly to their own mean volume of the two leads."}, "checks_and_errors": {"resistance": "This method missed its lab check. On sharp joins of 27 pairs of elemental metals, the main method differed from the resistances measured in cold, mostly sputtered multilayers by a factor of 1.8 on average, with 16 too high, and several off by over threefold. A magnet counted by a quarter of the sum of its two spins' resistances. Without the 4 pairs that mix most in those samples the mean factor was 1.6. Where two pairs' measurements differ by over 75%, it ordered them rightly 83% of the time. Through a layer of h-BN it was many orders of magnitude under the one measurement, whose transferred sheet may not have been in clean contact. We found no usable measurement for a conducting liner, a residue or a compound's join. As a second code, SIESTA with TBtrans repeated 88 of our smaller junctions in PBEsol, on the same structures and by the same formula. Of those, 53 had a liner or residue, and 81 were drawn at random. It gave no result on 2 more. It hadn't finished 2 more. Our DFT code's whole resistance differed from SIESTA's by a median 1.9%, and by at most 17%.", "adhesion": "Works of adhesion missed our lab check, on 12 similar pairs, nearly all with Cu. Clean cells at 0 K differed from the measurements, most of which were made hot, by 99% of their size on average (10 too high).", "our_tests_of_these_stacks": "In 12 stacks, longer leads with refined k-points moved the resistance by under 4%, but by 9% through graphene. In eight, denser k-points moved the work by under 1%. Relaxing 4 Å more of each lead moved the work by up to 3%, and the resistance by up to 4% in six joins and by 5, 9 and 21% through three crystalline films. In 12 joins drawn at random, a search of twice the effort from another seed found a form over 0.01 J/m² lower once, by 0.02 J/m². Another orientation can change both values far more. ", "limits": "A real join is often rough, mixed or contaminated. A small repeat has no widely spaced misfit dislocations, and fixes the crystals' orientation and strain."}, "layers_in_r²SCAN": {"lower W": {"crystal": "bcc", "surface_cells": 8, "principal_strains_in_the_plane_percent": [1.9, -1.1], "strain_along_the_normal_percent": -0.3}, "upper CoSi": {"crystal": "B20", "surface_cells": 3, "principal_strains_in_the_plane_percent": [1.1, -1.8], "strain_along_the_normal_percent": 0.3, "least_angle_between_its_closest_rows_and_those_of_the_crystal_below_deg": 10}, "atoms_added_to_the_lower_and_the_upper_lead's_perfect_face": [0, 0]}, "resistance": {"by_method": {"r²SCAN": {"specific_resistance_fOhm_m2": 26.7, "conductance_per_fOhm_m2": 0.02842, "perfect_crystal's_ballistic_conductance_per_fOhm_m2": {"lower W": 0.804, "upper CoSi": 0.0638}, "percent_of_channels_reflected": {"lower W": 96.5, "upper CoSi": 55.5}, "percent_that_must_reflect_for_want_of_a_channel_at_the_same_wavevector_of_this_cell": {"lower W": 93.0, "upper CoSi": 6.0}, "specific_resistance_by_spin_fOhm_m2": {"up": 52.0, "down": 56.4}, "change_in_the_resistance_on_every_other_k_point_percent": 3.4}, "PBEsol": {"specific_resistance_fOhm_m2": 21.3, "conductance_per_fOhm_m2": 0.0349, "perfect_crystal's_ballistic_conductance_per_fOhm_m2": {"lower W": 0.879, "upper CoSi": 0.0736}, "percent_of_channels_reflected": {"lower W": 96.0, "upper CoSi": 52.6}, "percent_that_must_reflect_for_want_of_a_channel_at_the_same_wavevector_of_this_cell": {"lower W": 92.0, "upper CoSi": 1.0}, "specific_resistance_by_spin_fOhm_m2": {"up": 42.6, "down": 42.6}, "program's_estimate_of_the_k_sum's_error_in_the_conductance_percent": 0.8}, "LDA": {"specific_resistance_fOhm_m2": 20.0, "conductance_per_fOhm_m2": 0.03715, "perfect_crystal's_ballistic_conductance_per_fOhm_m2": {"lower W": 0.917, "upper CoSi": 0.078}, "percent_of_channels_reflected": {"lower W": 95.9, "upper CoSi": 52.4}, "percent_that_must_reflect_for_want_of_a_channel_at_the_same_wavevector_of_this_cell": {"lower W": 92.0, "upper CoSi": 1.0}, "specific_resistance_by_spin_fOhm_m2": {"up": 40.0, "down": 40.0}, "program's_estimate_of_the_k_sum's_error_in_the_conductance_percent": 0.9}}, "range_across_methods_as_percent_of_their_mean": 29.9, "what_it_adds_to_a_via_of_10_by_10_nm_in_r²SCAN_ohm": 267, "specific_resistance_if_the_join_scattered_every_electron_at_random_from_r²SCAN's_leads_fOhm_m2": 8.46, "spin": "r²SCAN's resistance is with spin, and with moments of up to 1.0 μB at or near the join. Without spin the same structure has 25.3 fΩ m² (5% less). PBEsol and LDA lost those moments, which may be an artefact of r²SCAN, so the value without spin is the one to compare across methods.", "r²SCAN_without_spin": {"specific_resistance_fOhm_m2": 25.3, "conductance_per_fOhm_m2": 0.0296, "perfect_crystal's_ballistic_conductance_per_fOhm_m2": {"lower W": 0.804, "upper CoSi": 0.0638}, "percent_of_channels_reflected": {"lower W": 96.3, "upper CoSi": 53.6}, "percent_that_must_reflect_for_want_of_a_channel_at_the_same_wavevector_of_this_cell": {"lower W": 93.0, "upper CoSi": 6.0}, "change_in_the_resistance_on_every_other_k_point_percent": 5.4, "doubts": ["Some of these results are doubtful; see the notes after them."], "notes_on_the_results": {"doubts": ["In r²SCAN: a crystal has few channels. "]}}}, "adhesion": {"lower W | upper CoSi": {"work_of_adhesion_J_m2": {"r²SCAN": 3.93, "PBEsol": 4.27, "RPBE": 3.42}, "work_functions_of_the_parted_faces_in_r²SCAN_eV": {"lower half": 4.81, "upper half": 4.6}}}, "with_copper_for_comparison": {"Cu(111) | W(110)": {"specific_resistance_fOhm_m2": {"r²SCAN": 3.02, "PBEsol": 2.52, "LAK": 4.1, "PBEsol+SOC": 2.96}, "work_of_adhesion_J_m2": {"r²SCAN": 3.84, "PBEsol": 4.06, "RPBE": 3.1}}, "Cu(111) | CoSi(001)": {"specific_resistance_fOhm_m2": {"r²SCAN": 40.1, "PBEsol": 22.2, "LDA": 21.5}, "work_of_adhesion_J_m2": {"r²SCAN": 2.66, "PBEsol": 3.01, "RPBE": 2.08}, "notes": ["r²SCAN's resistance is with spin, and with moments of up to 0.5 μB at or near the join. Without spin the same structure has 25.4 fΩ m² (37% less). PBEsol and LDA lost those moments, which may be an artefact of r²SCAN, so the value without spin is the one to compare across methods."]}}, "bonds_and_charges_in_r²SCAN": {"lower W | upper CoSi": {"spacing_of_the_two_first_layers_A": 2.07, "their_ranges_of_heights_A": [0.29, 0.25], "pairs_of_the_two_materials": {"W-Si": {"shortest_A": 2.41, "within_3.07_A": {"per_nm2": 26.2, "mean_A": 2.76}}, "W-Co": {"shortest_A": 2.38, "within_3.3_A": {"per_nm2": 24.5, "mean_A": 2.84}}}, "atoms_at_the_interface": {"lower W": {"W": {"atoms": 8, "mean_bader_charge_e": 0.15, "mean_hirshfeld_moment_muB": 0.0}}, "upper CoSi": {"Co": {"atoms": 3, "mean_bader_charge_e": -0.77, "mean_hirshfeld_moment_muB": -0.11}, "Si": {"atoms": 3, "mean_bader_charge_e": 0.31, "mean_hirshfeld_moment_muB": 0.0}}}}, "the leads' deeper relaxed planes": {"lower W": {"W": {"atoms": 16, "mean_bader_charge_e": 0.01, "mean_hirshfeld_moment_muB": 0.0}}, "upper CoSi": {"Co": {"atoms": 12, "mean_bader_charge_e": -0.51, "mean_hirshfeld_moment_muB": 0.01}, "Si": {"atoms": 12, "mean_bader_charge_e": 0.52, "mean_hirshfeld_moment_muB": 0.0}}}, "net_bader_charge_e_per_nm2": {"lower W": 2.3, "upper CoSi": -2.3}}, "notes": ["In r²SCAN, PBEsol and LDA: a crystal has few channels. ", "In PBEsol and LDA: some or all of the moments that the run started with faded.", "The largest moment between the leads is 1.0 μB in r²SCAN, 0.0 μB in PBEsol and 0.0 μB in LDA.", "r²SCAN found moments of up to 1.1 μB in the stack and 1.1 μB in the upper half, counting the slab's far faces.", "RPBE found moments of up to 0.6 μB in the stack and 0.6 μB in the upper half, counting the slab's far faces."], "structure": {"about": "The relaxed slab. Its first 16 atoms and its next 24 are perfect crystal, which the lower and the upper lead continue.", "cell_A": [[6.2678, 0.0, 0.0], [-3.1339, 9.1298, 0.0], [0.0, 0.0, 34.0]], "atoms_A": [["W", 0.0, 0.0, 8.734], ["W", 1.567, 2.282, 8.734], ["W", 3.134, 4.565, 8.734], ["W", -1.567, 6.847, 8.734], ["W", 3.134, 0.0, 8.734], ["W", 4.701, 2.282, 8.734], ["W", 0.0, 4.565, 8.734], ["W", 1.567, 6.847, 8.734], ["W", 1.567, 0.0, 6.5], ["W", 3.134, 2.282, 6.5], ["W", -1.567, 4.565, 6.5], ["W", 0.0, 6.847, 6.5], ["W", 4.701, 0.0, 6.5], ["W", 0.0, 2.282, 6.5], ["W", 1.567, 4.565, 6.5], ["W", 3.134, 6.847, 6.5], ["Co", 1.418, 9.001, 24.017], ["Co", 1.418, 2.914, 24.017], ["Co", -1.716, 5.958, 24.017], ["Si", 2.404, 6.842, 24.058], ["Si", 2.404, 0.755, 24.058], ["Si", -0.73, 3.799, 24.058], ["Si", -0.146, 1.327, 24.881], ["Si", 2.987, 4.371, 24.881], ["Si", -0.146, 7.414, 24.881], ["Co", -2.36, 8.362, 24.934], ["Co", 3.907, 2.275, 24.934], ["Co", 0.774, 5.318, 24.934], ["Co", 2.998, 6.211, 26.214], ["Co", 2.998, 0.124, 26.214], ["Co", -0.136, 3.168, 26.214], ["Si", 2.013, 8.37, 26.256], ["Si", 2.013, 2.284, 26.256], ["Si", -1.121, 5.327, 26.256], ["Si", -1.705, 7.798, 27.078], ["Si", 4.563, 1.711, 27.078], ["Si", 1.429, 4.755, 27.078], ["Co", 0.509, 0.764, 27.131], ["Co", 3.643, 3.807, 27.131], ["Co", 0.509, 6.85, 27.131], ["W", 1.541, 0.0, 15.409], ["W", 3.189, 2.28, 15.404], ["W", 4.647, 4.547, 15.441], ["W", -0.03, 6.876, 15.554], ["W", 4.686, 0.026, 15.29], ["W", 0.022, 2.208, 15.384], ["W", 1.563, 4.565, 15.579], ["W", 3.11, 6.915, 15.354], ["W", 3.12, 0.005, 13.177], ["W", 4.705, 2.293, 13.167], ["W", 0.009, 4.557, 13.256], ["W", 1.542, 6.842, 13.212], ["W", 0.012, -0.003, 13.132], ["W", 1.575, 2.295, 13.202], ["W", 3.123, 4.577, 13.224], ["W", -1.557, 6.838, 13.215], ["W", 4.698, -0.003, 10.959], ["W", -0.001, 2.296, 10.964], ["W", 1.563, 4.568, 10.987], ["W", 3.135, 6.837, 10.973], ["W", 1.564, -0.001, 10.961], ["W", 3.133, 2.287, 10.965], ["W", -1.568, 4.57, 10.984], ["W", 0.0, 6.839, 10.98], ["Co", 3.041, 5.994, 17.549], ["Co", 3.08, 0.04, 17.371], ["Co", -0.126, 3.282, 17.554], ["Si", 2.128, 8.159, 17.475], ["Si", 1.869, 2.249, 17.424], ["Si", -0.933, 5.352, 17.621], ["Si", -1.695, 7.699, 17.868], ["Si", 4.667, 1.6, 17.641], ["Si", 1.426, 4.718, 18.306], ["Co", 0.554, 0.657, 18.266], ["Co", 3.663, 3.657, 18.221], ["Co", 0.541, 6.847, 18.398], ["Co", 1.458, 9.043, 19.529], ["Co", 1.444, 2.882, 19.625], ["Co", -1.718, 5.976, 19.647], ["Si", 2.422, 6.832, 19.68], ["Si", 2.443, 0.74, 19.584], ["Si", -0.773, 3.783, 19.695], ["Si", -0.152, 1.329, 20.418], ["Si", 3.005, 4.368, 20.438], ["Si", -0.155, 7.434, 20.468], ["Co", -2.38, 8.372, 20.53], ["Co", 3.872, 2.272, 20.545], ["Co", 0.765, 5.317, 20.558], ["Co", 3.004, 6.208, 21.821], ["Co", 3.015, 0.122, 21.794], ["Co", -0.133, 3.151, 21.811], ["Si", 2.019, 8.379, 21.841], ["Si", 2.011, 2.271, 21.857], ["Si", -1.118, 5.327, 21.86], ["Si", -1.7, 7.803, 22.665], ["Si", 4.568, 1.71, 22.668], ["Si", 1.435, 4.754, 22.678], ["Co", 0.511, 0.763, 22.729], ["Co", 3.651, 3.812, 22.731], ["Co", 0.515, 6.865, 22.728]]}, "run_times": ["r²SCAN relaxation of a bulk crystal, in our DFT code, 2 runs (1 to 8 atoms): 4 to 12 s each on 8 vCPUs (AMD EPYC).", "r²SCAN relaxation of the bulk crystals on their common plane lattice, in our DFT code (8 atoms): 61 s on 16 vCPUs (AMD EPYC).", "search for the stack's forms with the learned potentials PET-MAD-XS and PET-MAD, 2 runs (100 atoms): 437 to 691 s each on 16 vCPUs (AMD EPYC, Intel Xeon).", "r²SCAN relaxation of the stack, in our DFT code, 4 runs (98 to 100 atoms): 15 to 49 s each on one H200.", "r²SCAN single point of a strained bulk crystal, in our DFT code (8 atoms): 143 s on 16 vCPUs (AMD EPYC).", "r²SCAN single point, in our DFT code, 5 runs (40 to 100 atoms): 30 to 241 s each on one H200.", "r²SCAN relaxation of one of the parted halves, in our DFT code, 2 runs (40 to 60 atoms): 13 to 19 s each on one H200.", "PBEsol relaxation of a bulk crystal, in our DFT code, 2 runs (1 to 8 atoms): 8 to 13 s each on 16 vCPUs (AMD EPYC).", "PBEsol single point, in our DFT code, 3 runs (40 to 100 atoms): 17 to 29 s each on one H200.", "RPBE relaxation of a bulk crystal, in our DFT code, 2 runs (1 to 8 atoms): 7 to 17 s each on 16 vCPUs (AMD EPYC).", "RPBE single point, in our DFT code, 3 runs (40 to 100 atoms): 16 to 39 s each on one H200.", "r²SCAN relaxation of one of the parted halves, in our DFT code (60 atoms): 20 s on one H100.", "r²SCAN transmission in our DFT code, 2 runs (206 atoms): 126 to 364 s each on one H100.", "PBEsol transmission in our DFT code, 2 runs (206 atoms): 228 to 1,413 s each on one H100.", "LDA transmission in our DFT code, 2 runs (206 atoms): 297 to 1,220 s each on one H100."]}